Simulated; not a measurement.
{"formula": "SrB2O4", "space_group": "Cccm", "property": "spin–orbit splittings at the band edges", "method": {"name": "r²SCAN with spin–orbit coupling", "program": "dft", "known_error": "In our tests on 11 semiconductors with no atom heavier than tellurium, r²SCAN's split-off energies were typically 5% under the measured ones (in Carrier and Wei, arXiv:cond-mat/0403409), while its gaps are usually too narrow, and its spin splittings have had only one test against measurement (Sakano et al., arXiv:1205.3005)."}, "notes": ["The bands, and so the gap, were made self-consistent with spin–orbit coupling, with no atom moved.", "The crystal has an inversion, which with time reversal keeps every level twofold, so no band's spins are split.", "The remaining notes are on the crystal's structure and ground state.", "The gap in r²SCAN is typically 20 to 30% too narrow, by our tests."], "structure": {"cell": {"a": 4.044, "b": 8.597, "c": 8.648}, "sites": [["Sr", "4a", 0, 0, 0.25], ["B", "8l", 0.0001, 0.2548, 0], ["O", "8k", 0.25, 0.25, 0.1256], ["O", "8l", 0.2453, 0.8763, 0]], "relaxed_in": "r²SCAN", "starting_structure": "a calculated one from the Alexandria database"}, "values": {"r²SCAN_gap_without_the_coupling_eV": 5.59, "r²SCAN_gap_with_the_coupling_eV": 5.59, "valence_top_at": "Γ", "conduction_bottom_at": "Γ", "valence_spin_splitting_meV": 0, "valence_spin_splitting_coefficient_α_eV_Å": 0, "conduction_spin_splitting_meV": 0, "conduction_spin_splitting_coefficient_α_eV_Å": 0}, "ground_state": {"method": "r²SCAN", "program": "dft", "energy_above_hull_meV_per_atom": 97, "magnetic_order": "none"}, "notes_on_the_results": {"notes": ["Without the coupling, neither edge is a threefold level that lies clear of the other bands, so no split-off energy is given.", "The remaining notes are on the crystal's structure and ground state.", "The crystal lies 97 meV per atom above another structure of this formula, one built by analogy with a form of SrB₂S₄, in space group P2_1/c.", "Another structure of this formula, a measured one (COD 2004652) in space group Pbcn, lies 89 meV per atom below the crystal."]}, "run_times": {"this_property": ["r²SCAN+SOC single point with band energies (14 atoms, 81 k-points, with a search for the band edges over many further k-points): 11 s on 16 vCPUs (Intel Xeon)."]}}